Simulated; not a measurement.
{"property": "hyperfine couplings of a paramagnetic defect, as ESR and ENDOR would see them", "host": "wurtzite AlN", "formula": "AlN", "defect": "S on a site of N next to a vacancy of N", "symbol": "S_N–v_N", "charge": -1, "spin_S": "1/2", "method": "Every coupling is calculated by DFT, and not measured, in the plane-wave PAW program VASP 6.6.1 (a patched build), with the tensors as in Szász, Hornos, Marsman and Gali (Phys. Rev. B 88, 075202). Each is under its method's name: the screened hybrid HSE06; DD-PBE0, an unscreened hybrid with a share of 1/ε∞ = 0.236 of exact exchange (with ε∞ from r²SCAN in our DFT code); the meta-GGA r²SCAN; or the GGA PBEsol. With less exact exchange a trapped carrier tends to spread further. The cell has 160 sites, on r²SCAN's lattice from our DFT code, with the Γ point alone, a cutoff of 400 eV and the PAW files Al_GW, N and S_GW. The starting structure and the spin came from an earlier search over sites, shapes and spins, in r²SCAN and HSE06 in our DFT code. HSE06 relaxed it at that spin, aiming at forces under 0.05 eV/Å. Each method was then made self-consistent at that one structure and spin, from HSE06's orbitals. To show the one k-point's error, which is probably smaller in the hybrids, PBEsol was also run on a 2×2×2 Monkhorst–Pack mesh. The contact term includes VASP's perturbative term for the core's polarisation at N, which VASP finds with a GGA's potential in every method. It leaves out the frozen core's polarisation at Al and S. The calculation is scalar-relativistic, with no spin–orbit coupling, and so has no g shift and no orbital term. It has no vibrations either. Nuclear spins, moments and abundances are from EasySpin's table, after Stone (IAEA INDC(NDS)-0658 and 0650).", "lab_check": "For nuclei other than transition-metal guests' own, the method passed its check against 73 measured couplings of 45 centres: HSE06's median error in a coupling's size was 7%, with 65 within 30%. DD-PBE0's was 7%, r²SCAN's 10% and PBEsol's 19%. HSE06's median error in 16 measured quadrupole couplings' sizes was 8%, and 58 of 71 centres had the point group of their source's model. Signs weren't checked, and many of the measured values were read from abstracts or from others' tables. Another 8 measured centres have no finished calculation.", "known_error": "In tests in HSE06 on a few centres, the largest coupling of the atom with the most spin changed by up to 7% in a cell twice as large (5 centres, in SiC, AlN, Si₃N₄ and HfO₂), by up to 3% with a higher cutoff and finer grids (9 centres), and by under 1% when relaxed further (10). In the first two of those tests, weaker couplings changed by up to 11% and 6%. All of those were at the Γ point. For five more centres in smaller cells of InGaZnO₄, In₂O₃ and ZnO, three of them at a mean-value point, the higher cutoff and finer grids changed none by over 4%. In narrower gaps the spin reaches further, and the errors are larger: for Se⁺ in Si, in PBEsol, 512 sites on a mesh changed the nearest Si's coupling by about 20%, and a weaker one by over a factor of two. Each PAW file was tested on a few small radicals or free ions, against all-electron X2C in PySCF in the same functional, with the coupling's operator by our own code. Each isotope below has VASP's error in a for the worst test with s-like spin, and for the worst with pure p or d spin, whose a comes from polarisation alone, where there was such a test. Those errors are percentages of the all-electron HSE06 value, and a positive one lies on the side away from zero. With p or d spin, much of r²SCAN's and PBEsol's difference from HSE06 in a is this error in the core's treatment, so b and the atoms' spins compare the functionals more fairly. The field gradients weren't tested in that way. Quadrupole couplings of B, Zn, Ga, Ge and In may be somewhat off. Searching 61 defects again, with three times the random moves, found a lower state at 7 of their 183 stable charges (4%).", "definitions": "Couplings are for H = S·A·I, with the state's whole spin S, and include the sign of the isotope's magnetic moment. The isotropic part a is the contact term. The axial part b is half of the dipolar principal value of largest size, so an axial tensor has a + 2b along its axis and a − b across it. At g = 2, 28.0 MHz splits a line by 1 mT. Vzz is the electric field gradient's principal value of largest size, and η is |Vxx − Vyy|/|Vzz|. In the methods other than HSE06, b and Vzz are from the principal values whose axes lie nearest to HSE06's. An atom's spin is the net spin, in electrons, of all the space that is nearer to it than to any other atom, so a vacancy's is shared among its neighbours. The parts by angular momentum are those within its PAW sphere, which misses much of a diffuse orbital and can take in some of a neighbour's. Places are in Å from the defect's middle. They and the axes are in the Cartesian frame of the primitive cell below. A small v is a vacancy.", "notes": ["The quadrupole coupling of Al may be somewhat too small, through its PAW file."], "structure_in_HSE06": {"in_words": "One S lies on a 4-fold site of N, with 4 Al at 2.21 to 2.33 Å. A 4-fold site of N is empty, 3.01 Å from the S. Of the host's other atoms, these have drawn together: Al–Al from 3.11 to 2.45 Å.", "atoms_as_element_x_y_z_spin": ["S 1.50 0.02 -0.01 0.01", "Al -0.54 0.94 0.64 0.19", "Al -1.43 -1.72 0.55 0.19", "Al -1.43 -0.05 -1.82 0.15", "Al -2.98 1.01 0.73 0.07", "Al 1.60 -2.07 0.69 0.00", "Al 3.37 1.00 0.69 0.00", "Al 1.60 -0.02 -2.24 0.00"]}, "spin_on_all_atoms_by_element": {"HSE06": {"Al": 0.72, "N": 0.27, "S": 0.01}, "DD-PBE0": {"Al": 0.72, "N": 0.27, "S": 0.01}, "r²SCAN": {"Al": 0.71, "N": 0.28, "S": 0.01}, "PBEsol": {"Al": 0.7, "N": 0.28, "S": 0.01}, "PBEsol on the mesh": {"Al": 0.7, "N": 0.28, "S": 0.01}}, "isotopes": {"³³S": {"I": "3/2", "γ/2π_MHz/T": 3.272, "Q_barn": -0.0678, "natural_abundance_percent": 0.76, "tests_on_radicals": {"with s-like spin": {"all_electron_a_in_HSE06_MHz": 230, "VASP's_error_percent": {"HSE06": 1, "r²SCAN": -3, "PBEsol": 3}}, "with pure p spin": {"all_electron_a_in_HSE06_MHz": 34.3, "VASP's_error_percent": {"HSE06": -1, "r²SCAN": -18, "PBEsol": 18}}, "VASP's_error_in_b_in_HSE06_percent": 0}}, "²⁷Al": {"I": "5/2", "γ/2π_MHz/T": 11.103, "Q_barn": 0.1466, "natural_abundance_percent": 100.0, "tests_on_radicals": {"with s-like spin": {"all_electron_a_in_HSE06_MHz": 640, "VASP's_error_percent": {"HSE06": -1, "r²SCAN": -5, "PBEsol": 0}}, "with pure p spin": {"all_electron_a_in_HSE06_MHz": -118, "VASP's_error_percent": {"HSE06": 4, "r²SCAN": 11, "PBEsol": -4}}, "VASP's_error_in_b_in_HSE06_percent": 0}}, "¹⁴N": {"I": "1", "γ/2π_MHz/T": 3.078, "Q_barn": 0.02044, "natural_abundance_percent": 99.632, "tests_on_radicals": {"with s-like spin": {"all_electron_a_in_HSE06_MHz": 127, "VASP's_error_percent": {"HSE06": 2, "r²SCAN": 13, "PBEsol": 5}}, "with pure p spin": {"all_electron_a_in_HSE06_MHz": 26.2, "VASP's_error_percent": {"HSE06": 6, "r²SCAN": 67, "PBEsol": 22}}, "VASP's_error_in_b_in_HSE06_percent": 3}}}, "about_the_shells": "No symmetry was imposed on the runs. The approximate point group has those of the crystal's operations that keep the nearby atoms within 0.07 Å (0.2 Å in a flexible network, if its bonds match), and the main spins and their couplings within 15%, in HSE06 or on a mesh if one was run. Spins and tensors are averaged over it, since the supercell and its k-point often have less symmetry than the defect. Where they split like nuclei by more than that, the group found is too low. A shell is the nuclei of one element that lie about as far from the defect's middle and whose principal values match within about 5% of the largest, by symmetry or by chance. Its values are their mean, and its place, neighbours and axis are those of one of them. Only the defect's own atoms, those with the most spin and the most strongly coupled are given, and none that lies nearly as close to the defect's image in the next cell. The values are for one frozen structure, whose spin can be gathered on fewer atoms than ESR finds. A real centre that hops or tunnels between like distortions shows their average, and one on another of the host's sites may differ.", "approximate_point_group": "C1", "shells": [{"nucleus": "³³S", "count": 1, "role": "the defect's own", "place_Å": "1.50 0.02 -0.01", "from_the_nearest_atom_with_the_most_spin_Å": 3.46, "neighbours": "4 Al at 2.21 to 2.33 Å", "spin_on_each_atom": {"HSE06": 0.012, "DD-PBE0": 0.012, "r²SCAN": 0.015, "PBEsol": 0.012, "PBEsol on the mesh": 0.012}, "spin_in_its_sphere_in_HSE06": {"d": 0.002}, "isotropic_a_MHz": {"HSE06": 2.8, "DD-PBE0": 2.75, "r²SCAN": 5.82, "PBEsol": 1.49, "PBEsol on the mesh": 1.95}, "axial_b_MHz": {"HSE06": 0.16, "DD-PBE0": 0.15, "r²SCAN": 0.4, "PBEsol": 0.09, "PBEsol on the mesh": 0.11}, "principal_values_in_HSE06_MHz": [3.11, 2.73, 2.55], "axis_of_b_in_HSE06": "0.97 0.08 -0.22", "quadrupole_coupling_eQVzz/h_MHz": {"HSE06": -3.14, "DD-PBE0": -3.14, "r²SCAN": -3.2, "PBEsol": -3.32, "PBEsol on the mesh": -2.78}, "η_in_HSE06": 0.95}, {"nucleus": "²⁷Al", "count": 1, "role": "the one with the most spin in HSE06", "place_Å": "-1.43 -1.72 0.55", "neighbours": "3 N at 1.94 to 1.97 Å", "spin_on_each_atom": {"HSE06": 0.192, "DD-PBE0": 0.191, "r²SCAN": 0.194, "PBEsol": 0.183, "PBEsol on the mesh": 0.179}, "spin_in_its_sphere_in_HSE06": {"s": 0.038, "p": 0.041, "d": 0.004}, "isotropic_a_MHz": {"HSE06": 357, "DD-PBE0": 356, "r²SCAN": 359, "PBEsol": 339, "PBEsol on the mesh": 333}, "axial_b_MHz": {"HSE06": 17.8, "DD-PBE0": 17.8, "r²SCAN": 18.0, "PBEsol": 16.2, "PBEsol on the mesh": 15.7}, "principal_values_in_HSE06_MHz": [393, 342, 337], "axis_of_b_in_HSE06": "0.14 0.99 0.02", "quadrupole_coupling_eQVzz/h_MHz": {"HSE06": -5.34, "DD-PBE0": -5.3, "r²SCAN": -5.28, "PBEsol": -4.25, "PBEsol on the mesh": -4.29}, "η_in_HSE06": 0.38}, {"nucleus": "²⁷Al", "count": 1, "place_Å": "-1.43 -0.05 -1.82", "from_the_nearest_atom_with_the_most_spin_Å": 2.91, "neighbours": "3 N at 1.93 to 1.95 Å", "spin_on_each_atom": {"HSE06": 0.147, "DD-PBE0": 0.146, "r²SCAN": 0.149, "PBEsol": 0.137, "PBEsol on the mesh": 0.138}, "spin_in_its_sphere_in_HSE06": {"s": 0.021, "p": 0.028, "d": 0.006}, "isotropic_a_MHz": {"HSE06": 190, "DD-PBE0": 189, "r²SCAN": 190, "PBEsol": 167, "PBEsol on the mesh": 177}, "axial_b_MHz": {"HSE06": 14.6, "DD-PBE0": 14.5, "r²SCAN": 15.1, "PBEsol": 12.5, "PBEsol on the mesh": 12.6}, "principal_values_in_HSE06_MHz": [219, 177, 173], "axis_of_b_in_HSE06": "0.08 0.52 0.85", "quadrupole_coupling_eQVzz/h_MHz": {"HSE06": -5.56, "DD-PBE0": -5.53, "r²SCAN": -5.26, "PBEsol": -4.6, "PBEsol on the mesh": -4.6}, "η_in_HSE06": 0.64}, {"nucleus": "²⁷Al", "count": 1, "place_Å": "-0.54 0.94 0.64", "from_the_nearest_atom_with_the_most_spin_Å": 2.81, "neighbours": "2 N at 1.97 to 2.00 Å, 1 S at 2.33 Å and 1 Al at 2.45 Å", "spin_on_each_atom": {"HSE06": 0.189, "DD-PBE0": 0.188, "r²SCAN": 0.185, "PBEsol": 0.175, "PBEsol on the mesh": 0.172}, "spin_in_its_sphere_in_HSE06": {"s": -0.002, "p": 0.03, "d": 0.022}, "isotropic_a_MHz": {"HSE06": -27.4, "DD-PBE0": -26.6, "r²SCAN": -40.4, "PBEsol": 0.51, "PBEsol on the mesh": -2.98}, "axial_b_MHz": {"HSE06": 12.0, "DD-PBE0": 12.0, "r²SCAN": 12.4, "PBEsol": 11.2, "PBEsol on the mesh": 11.2}, "principal_values_in_HSE06_MHz": [-43.1, -35.6, -3.47], "axis_of_b_in_HSE06": "0.26 -0.56 0.78", "quadrupole_coupling_eQVzz/h_MHz": {"HSE06": -9.17, "DD-PBE0": -9.14, "r²SCAN": -8.84, "PBEsol": -8.04, "PBEsol on the mesh": -8.25}, "η_in_HSE06": 0.7}, {"nucleus": "¹⁴N", "count": 1, "place_Å": "-1.50 -1.84 2.52", "from_the_nearest_atom_with_the_most_spin_Å": 1.97, "neighbours": "4 Al at 1.86 to 1.97 Å", "spin_on_each_atom": {"HSE06": 0.061, "DD-PBE0": 0.061, "r²SCAN": 0.063, "PBEsol": 0.059, "PBEsol on the mesh": 0.059}, "spin_in_its_sphere_in_HSE06": {"s": 0.01, "p": 0.031}, "isotropic_a_MHz": {"HSE06": 30.2, "DD-PBE0": 30.2, "r²SCAN": 32.6, "PBEsol": 27.1, "PBEsol on the mesh": 30.2}, "core's_part_of_a_in_HSE06_MHz": -1.85, "axial_b_MHz": {"HSE06": 2.43, "DD-PBE0": 2.44, "r²SCAN": 2.53, "PBEsol": 2.3, "PBEsol on the mesh": 2.16}, "principal_values_in_HSE06_MHz": [35.1, 27.9, 27.7], "axis_of_b_in_HSE06": "-0.05 -0.63 0.78", "quadrupole_coupling_eQVzz/h_MHz": {"HSE06": -0.27, "DD-PBE0": -0.26, "r²SCAN": -0.27, "PBEsol": -0.28, "PBEsol on the mesh": -0.26}, "η_in_HSE06": 0.25}, {"nucleus": "²⁷Al", "count": 1, "place_Å": "1.59 3.54 0.59", "from_the_nearest_atom_with_the_most_spin_Å": 6.07, "neighbours": "4 N at 1.86 to 1.90 Å", "spin_on_each_atom": {"HSE06": 0.008, "DD-PBE0": 0.008, "r²SCAN": 0.009, "PBEsol": 0.009, "PBEsol on the mesh": 0.009}, "spin_in_its_sphere_in_HSE06": {"s": 0.003, "p": 0.004}, "isotropic_a_MHz": {"HSE06": 23.8, "DD-PBE0": 24.0, "r²SCAN": 24.9, "PBEsol": 26.7, "PBEsol on the mesh": 25.8}, "axial_b_MHz": {"HSE06": 1.58, "DD-PBE0": 1.59, "r²SCAN": 1.64, "PBEsol": 1.66, "PBEsol on the mesh": 1.59}, "principal_values_in_HSE06_MHz": [27.0, 22.3, 22.2], "axis_of_b_in_HSE06": "0.88 0.34 0.33", "quadrupole_coupling_eQVzz/h_MHz": {"HSE06": -4.27, "DD-PBE0": -4.27, "r²SCAN": -4.13, "PBEsol": -4.06, "PBEsol on the mesh": -3.95}, "η_in_HSE06": 0.16}, {"nucleus": "¹⁴N", "count": 1, "place_Å": "0.03 2.71 0.01", "from_the_nearest_atom_with_the_most_spin_Å": 4.7, "neighbours": "4 Al at 1.86 to 1.97 Å", "spin_on_each_atom": {"HSE06": 0.041, "DD-PBE0": 0.041, "r²SCAN": 0.042, "PBEsol": 0.043, "PBEsol on the mesh": 0.04}, "spin_in_its_sphere_in_HSE06": {"s": 0.007, "p": 0.021}, "isotropic_a_MHz": {"HSE06": 22.1, "DD-PBE0": 22.2, "r²SCAN": 22.6, "PBEsol": 22.4, "PBEsol on the mesh": 21.8}, "core's_part_of_a_in_HSE06_MHz": -1.21, "axial_b_MHz": {"HSE06": 1.72, "DD-PBE0": 1.72, "r²SCAN": 1.78, "PBEsol": 1.72, "PBEsol on the mesh": 1.61}, "principal_values_in_HSE06_MHz": [25.6, 20.5, 20.4], "axis_of_b_in_HSE06": "0.56 0.82 0.09", "quadrupole_coupling_eQVzz/h_MHz": {"HSE06": -0.43, "DD-PBE0": -0.43, "r²SCAN": -0.45, "PBEsol": -0.42, "PBEsol on the mesh": -0.41}, "η_in_HSE06": 0.36}, {"nucleus": "¹⁴N", "count": 1, "place_Å": "0.06 0.90 -2.62", "from_the_nearest_atom_with_the_most_spin_Å": 4.37, "neighbours": "4 Al at 1.84 to 1.93 Å", "spin_on_each_atom": {"HSE06": 0.037, "DD-PBE0": 0.037, "r²SCAN": 0.039, "PBEsol": 0.036, "PBEsol on the mesh": 0.035}, "spin_in_its_sphere_in_HSE06": {"s": 0.006, "p": 0.019}, "isotropic_a_MHz": {"HSE06": 17.8, "DD-PBE0": 17.7, "r²SCAN": 19.6, "PBEsol": 16.2, "PBEsol on the mesh": 16.5}, "core's_part_of_a_in_HSE06_MHz": -1.13, "axial_b_MHz": {"HSE06": 1.55, "DD-PBE0": 1.55, "r²SCAN": 1.65, "PBEsol": 1.44, "PBEsol on the mesh": 1.4}, "principal_values_in_HSE06_MHz": [20.9, 16.3, 16.2], "axis_of_b_in_HSE06": "-0.53 -0.13 0.84", "quadrupole_coupling_eQVzz/h_MHz": {"HSE06": -0.43, "DD-PBE0": -0.43, "r²SCAN": -0.43, "PBEsol": -0.41, "PBEsol on the mesh": -0.41}, "η_in_HSE06": 0.51}], "agreement_between_methods": {"about": "Each is against HSE06. The overlap is 1 − Σ|s − s′|/Σ(|s| + |s′|) over all atoms, and is 1 where their spins are the same. The counts and the mean are over the shells above that have a principal value of 5 MHz or more in HSE06, and the mean is of the changes' sizes, in the principal value whose axis lies nearest to that of HSE06's largest. DD-PBE0 has nearly HSE06's share of exact exchange in this host, so their agreement is little test.", "DD-PBE0": {"overlap_of_the_atoms'_spins": 1.0, "shells_with_the_same_sign_of_a": "7 of 7", "same_strongest_shell": true, "mean_change_in_the_largest_principal_value_percent": 1}, "r²SCAN": {"overlap_of_the_atoms'_spins": 0.97, "shells_with_the_same_sign_of_a": "7 of 7", "same_strongest_shell": true, "mean_change_in_the_largest_principal_value_percent": 8}, "PBEsol": {"overlap_of_the_atoms'_spins": 0.96, "shells_with_the_same_sign_of_a": "6 of 7", "same_strongest_shell": true, "mean_change_in_the_largest_principal_value_percent": 17}}, "host_crystal": {"space_group": "P6_3mc", "primitive_cell_Å": ["3.1071 0.0000 0.0000", "-1.5536 2.6908 0.0000", "0.0000 0.0000 4.9789"], "supercell_matrix": [[-4, 0, 0], [1, -2, 2], [2, 5, 0]], "nearest_image_Å": 12.4}, "run_times": ["a rough start in PBEsol or PBEsol+U, an HSE06 relaxation, and the couplings in HSE06 and then in the three other methods, and in PBEsol on a mesh, in VASP (159 atoms): 2,183 s on 16 vCPUs (Intel Xeon)."]}